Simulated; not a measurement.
{"formula": "CrNiPt", "space_group": "Imm2", "property": "orbital make-up of the electronic states", "method": {"name": "r²SCAN, with Löwdin's projections of the states", "program": "our DFT code", "known_error": "In our tests on 61 crystals, our DFT code and VASP agreed within 0.05 eV on a centre and 1 point on a share nine times in ten, but another choice of orbitals often changes a share by 10 to 60% of itself, and typically moves a centre by 0.1 eV, or by 0.3 for an early metal's d and 0.7 for a metal's p."}, "notes": ["Our DFT code projects the states on free atoms' orbitals, made orthogonal by Löwdin's method, and our own script averages over energy, so counts and shares are approximate.", "A shell's centre is the mean energy of the middle 80% of its filled states, over all its element's atoms, and its marks are the means around their 10% and 90% points. Its count includes its share of the bonds, so a formally empty shell has one too.", "Energies are from the Fermi level, and states are counted down to −12 eV, or −17 for Cr 3d. A shell may have gaps between its marks, so its centre is a mean and needn't be a level. Weight in a distant band can pull a mark far out, and the centre too.", "Densities of states are of both spins, and are converged to about 5%, except beside narrow peaks and in dips. Those at the Fermi level are averaged over about 0.1 eV, so beside a steep edge they take in its tail.", "The rest of the states lies in shells that aren't named, such as most elements' outer s, or in no orbital, as between the atoms. Most metals' empty p shells aren't projected on, so their neighbours' counts and shares take in part of that weight.", "These states are calculated without spin–orbit coupling, which would split Pt 5d.", "The remaining notes are on the crystal's structure and ground state.", "r²SCAN puts the magnetic metals Cr, Fe and Co too low in energy beside many of their compounds, so one that has been made can seem unstable, most of all where that element is among its competing phases.", "A non-collinear magnetic order, of which none was calculated, may be lower.", "r²SCAN can give a metal moments that are too large, or that the real one lacks, and can choose the wrong order.", "r²SCAN's large moments on Cr made several metals' volumes over 5% too large in our tests."], "caution": "The crystal's structure or ground state is in some doubt; see the notes after the results.", "values": {"filled_shells": {"Cr 3d": {"electrons_per_atom": 5.0, "centre_eV": -2.18, "lower_mark_eV": -5.1, "upper_mark_eV": -0.5}, "Ni 3d": {"electrons_per_atom": 8.8, "centre_eV": -1.68, "lower_mark_eV": -3.8, "upper_mark_eV": -0.5}, "Pt 5d": {"electrons_per_atom": 8.9, "centre_eV": -4.01, "lower_mark_eV": -5.8, "upper_mark_eV": -1.2}}, "states_at_the_fermi_level_per_eV_per_atom": 0.9, "mean_states_per_eV_per_atom_in_ranges_from_the_fermi_level": {"−1.5 to 0 eV": 1.66, "−0.3 to 0 eV": 0.95, "0 to 0.3 eV": 0.74, "0 to 1.5 eV": 0.58}, "shares_at_the_fermi_level_percent": {"Ni 3d": 41, "Cr 3d": 33, "Pt 5d": 18, "the rest": 8}, "states_at_the_fermi_level_per_eV_per_atom_of_its_element": {"Cr 3d": 0.89, "Ni 3d": 1.11, "Pt 5d": 0.47}}, "structure": {"cell": {"a": 2.686, "b": 3.656, "c": 7.935}, "sites": [["Cr", "2a", 0, 0, 0], ["Ni", "2a", 0, 0, 0.3399], ["Pt", "2a", 0, 0, 0.6722]], "relaxed_in": "r²SCAN", "starting_structure": "a calculated one from the Alexandria database"}, "ground_state": {"method": "r²SCAN", "program": "our DFT code", "energy_above_hull_meV_per_atom": 104, "magnetic_order": "antiferromagnetic"}, "notes_on_the_results": {"notes": ["Within 1.5 eV of the Fermi level the density of states, per eV and atom and averaged over about 0.1 eV, is highest (2.11) at −0.70 eV. It stays above half of that from −2.68 to −0.33 eV, which reaches beyond those 1.5 eV. Within 1.5 eV of the Fermi level it is lowest (0.39) at +1.35 eV.", "The remaining notes are on the crystal's structure and ground state.", "In its magnetic order, a distortion strains the crystal by up to 0.3%, which is averaged out in the structure that is given."]}, "run_times": {"this_property": ["Our DFT code, r²SCAN single point with density of states (6 atoms, 847 k-points, 5,200-point k-mesh for the density of states, spin-polarised): 65 s on 16 vCPUs (AMD EPYC)."]}}